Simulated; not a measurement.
{"formula": "Sr2Cu(SeO3)2Cl2", "space_group": "P2_1/c", "property": "Bader charges", "method": {"name": "r²SCAN+U (U = 3 eV on Cu), with Bader's analysis of the density", "program": "our DFT code", "known_error": "In our tests on over 100 crystals, our DFT code's and VASP's mean charges of an element differed by 0.01 e in the median, and by about 0.3 e at most, in perchlorates, where our DFT code's match a calculation with all the electrons."}, "notes": ["A Bader charge is not an oxidation state: in a salt it's usually smaller, and in an alloy it also counts how the atoms share the space.", "Our own script averages the atoms' charges, and gives any maximum of the density on a bond between two like atoms of a non-metal or metalloid to those atoms.", "The remaining notes are on the crystal's structure and ground state.", "In our tests on ten oxides and oxychlorides of divalent Cu, the gap in r²SCAN with a U missed measured ones by 0.4 eV on average, and was from 1.0 too narrow to 0.4 too wide.", "r²SCAN+U can choose the wrong magnetic order, or give one to a crystal that really has none."], "structure": {"cell": {"a": 5.247, "b": 6.546, "c": 13.271, "beta": 111.74}, "sites": [["Sr", "4e", 0.2866, 0.2196, 0.7688], ["Cu", "2a", 0, 0, 0], ["Se", "4e", 0.4223, 0.7497, 0.928], ["Cl", "4e", 0.0794, 0.6459, 0.115], ["O", "4e", 0.1228, 0.6098, 0.3853], ["O", "4e", 0.368, 0.5938, 0.8228], ["O", "4e", 0.378, 0.0673, 0.1028]], "relaxed_in": "r²SCAN+U (U = 3 eV on Cu)", "starting_structure": "a calculated one from the Materials Project"}, "values": {"mean_charges_e": {"Sr": 1.68, "Cu": 1.26, "Se": 2.03, "Cl": -0.79, "O": -1.19}, "mean_basin_volumes_Å3": {"Sr": 17.3, "Cu": 9.7, "Se": 15.1, "Cl": 27.5, "O": 13.7}}, "ground_state": {"method": "r²SCAN+U", "program": "our DFT code", "energy_above_hull_meV_per_atom": 2, "magnetic_order": "antiferromagnetic"}, "run_times": {"this_property": ["Our DFT code, r²SCAN+U single point with Bader charges (52 atoms, 56 k-points, spin-polarised): 3.0 min on 16 vCPUs (AMD EPYC)."]}}